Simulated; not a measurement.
{"formula": "SrBiF7", "space_group": "P2_1/m", "property": "band gap", "method": {"name": "HSE06, without phonons or spin–orbit coupling, but for the values that name the coupling", "program": "dft", "known_error": "In our tests on ten ionic halides to which it gave 4 to 6 eV, HSE06 was 1.1 to 2.6 eV narrower than the measured band gap."}, "notes": ["The change that spin–orbit coupling makes to the gap is from HSE06 made self-consistent with it."], "values": {"band_gap_eV": 4.25, "gap_type": "direct", "valence_top_at": "Γ", "conduction_bottom_at": "Γ", "least_direct_gap_eV": 4.25, "band_gap_with_spin_orbit_eV": 4.29, "least_direct_gap_with_spin_orbit_eV": 4.29}, "structure": {"cell": {"a": 4.922, "b": 7.392, "c": 6.813, "beta": 94.42}, "sites": [["Sr", "2e", 0.0373, 0.25, 0.3135], ["Bi", "2e", 0.4637, 0.25, 0.7824], ["F", "2e", 0.1445, 0.25, 0.9541], ["F", "2e", 0.5956, 0.25, 0.5014], ["F", "2e", 0.6415, 0.25, 0.068], ["F", "4f", 0.1884, 0.0728, 0.6334], ["F", "4f", 0.3121, 0.5202, 0.2051]], "relaxed_in": "r²SCAN", "starting_structure": "a guess, made by putting other elements into another crystal's structure, and relaxing or resizing it with learned potentials"}, "ground_state": {"method": "r²SCAN", "program": "dft", "energy_above_hull_meV_per_atom": 0, "band_gap_eV": 2.82, "band_gap_with_spin_orbit_eV": 2.86, "magnetic_order": "none"}, "run_times": {"this_property": ["HSE06 single point with band energies (18 atoms, 45 k-points, bands at 7 k-points): 34 s on 16 vCPUs (AMD EPYC).", "HSE06 single point (18 atoms, 16 k-points): 12 s on 16 vCPUs (AMD EPYC).", "HSE06+SOC single point (18 atoms, 16 k-points): 62 s on 16 vCPUs (AMD EPYC).", "Together these used 29 vCPU-minutes."]}}